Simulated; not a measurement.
{"formula": "Sr8AgSn2", "space_group": "C2/m", "property": "relaxed structure and formation energy", "method": {"name": "r²SCAN", "program": "dft", "known_error": "On alloys and other crystals with few anions or none in our tests, it missed measured formation enthalpies by 0.05 eV per atom and volumes by 1.5% on average. Its competing phases and elements may have used any of our builds. Put on one zero, their energies agreed within 0.13 meV per atom in nine of ten, but about one magnetic run in fifty ended in another state."}, "notes": ["A learned potential took the relaxation's first steps, and DFT finished it. No distortion of lower symmetry was looked for, except any that an order of spins or orbitals brings, so the crystal may be unstable against one.", "The values with spin–orbit coupling rest on a further run, with no atom moved and the spins started along c. All the others leave it out.", "The hull is built from a list of measured and predicted phases of these elements, in the same method. Most of those were relaxed by a learned potential and then loosely by DFT, which in a few left the potential's cell as it was.", "In our tests the cohesive energies of 22 transition metals missed by 0.4 eV per atom on average, and a compound carries its elements' errors in proportion.", "The states at the Fermi level are averaged over about 0.1 eV.", "A label such as Sr1 counts that element's sites, in the structure's order.", "The formation energy is relative to fcc Sr (ferromagnetic in r²SCAN, unlike the real metal; the moments lower that metal by about 8 meV per Sr atom), fcc Ag and grey Sn.", "Our list of phases has no other structure of this formula, so none was compared.", "r²SCAN puts grey tin, the reference for Sn, about 0.1 eV per atom too far below white tin, the metal (against the real difference in Mehl et al., arXiv:2010.07168). So a metal's formation energy can be about 0.1 eV too high for each Sn atom, as our fit to measured intermetallics also finds, with a wide scatter. That changes its energy above the hull only where elemental Sn is a competing phase."], "caution": "Some of these results are doubtful; see the notes after them.", "structure": {"cell": {"a": 21.086, "b": 5.535, "c": 7.849, "beta": 104.15}, "sites": [["Sr", "4i", 0.0932, 0, 0.4432], ["Sr", "4i", 0.1598, 0, 0.9629], ["Sr", "4i", 0.2884, 0, 0.6891], ["Sr", "4i", 0.4671, 0, 0.206], ["Ag", "2a", 0, 0, 0], ["Sn", "4i", 0.3092, 0, 0.2772]], "relaxed_in": "r²SCAN", "before_relaxation": {"source": "a calculated one from the Alexandria database", "space_group": "C2/m", "cell": {"a": 20.866, "b": 5.63, "c": 7.857, "beta": 105.38}, "sites": [["Sr", "4i", 0.0954, 0, 0.4377], ["Sr", "4i", 0.1593, 0, 0.9581], ["Sr", "4i", 0.2906, 0, 0.6941], ["Sr", "4i", 0.4682, 0, 0.2097], ["Ag", "2a", 0, 0, 0], ["Sn", "4i", 0.3093, 0, 0.2801]]}}, "values": {"formation_energy_eV_per_atom": -0.4, "energy_above_hull_meV_per_atom": 64, "cohesive_energy_eV_per_atom": 2.56, "band_gap_eV": 0.0, "states_at_fermi_level_per_eV_per_atom": 0.36, "unenhanced_sommerfeld_coefficient_mJ_per_K2_per_mol_of_atoms": 0.86, "density_g_per_cm3": 3.91, "volume_Å3_per_atom": 40.38, "magnetic_order": "ferromagnetic", "kind_of_order_is_decided_in_this_method": false, "net_moment_μB_per_formula_unit": 1.48, "formation_energy_with_spin_orbit_eV_per_atom": -0.401, "band_gap_with_spin_orbit_eV": 0.0, "states_at_fermi_level_with_spin_orbit_per_eV_per_atom": 0.36, "dimensions_of_bonding": 3, "is_polar": false, "nearest_neighbours_Å": {"Sr–Ag": 3.36, "Sr–Sn": 3.37}, "neighbours": {"Sr1": "1 Ag at 3.55 Å, 2 Sn at 3.81 Å and 10 Sr at 3.97 to 4.33 Å", "Sr2": "1 Ag at 3.45 Å, 3 Sn (1 at 3.49 and 2 at 3.50 Å) and 7 Sr (5 at 3.85, 1 at 3.98 and 1 at 4.33 Å)", "Sr3": "3 Sn (1 at 3.37 and 2 at 3.50 Å) and 8 Sr at 3.85 to 4.10 Å", "Sr4": "2 Ag at 3.36 Å, 1 Sn at 3.51 Å and 7 Sr at 3.82 to 4.31 Å", "Ag": "8 Sr (4 at 3.36, 2 at 3.45 and 2 at 3.55 Å) [cube]", "Sn": "9 Sr at 3.37 to 3.81 Å [1 more Sr at 4.53 Å]"}, "lowest_mixture_of_other_formulas": [{"formula": "Sr2Sn", "space_group": "Pnma", "share_of_atoms": 0.545, "formation_energy_eV_per_atom": -0.753, "structure_is_from": "the Materials Project"}, {"formula": "Sr5Ag2", "space_group": "C2/c", "share_of_atoms": 0.318, "formation_energy_eV_per_atom": -0.168, "structure_is_from": "Alexandria"}, {"formula": "Sr", "share_of_atoms": 0.136}], "energy_above_that_mixture_meV_per_atom": 64}, "notes_on_the_results": {"notes": ["A rougher run with slight opposed spins ended close enough in energy to parallel spins that those may not be the lowest, so the kind of order isn't decided.", "DFT often gives a metal weak moments that the real one lacks, so this one's may not be real.", "In its magnetic order, a distortion shifts atoms by up to 0.07 Å, which is averaged out in the structure that is given."]}, "run_times": {"relaxation_and_ground_state": ["The learned potential PET-MAD, first guess at the structure, which DFT may not use (11 atoms): 15 s on 4 vCPUs (AMD EPYC).", "r²SCAN single point, 2 runs (11 atoms): 18 s (80 k-points, light settings) and 43 s (24 k-points, spin-polarised) on 4 vCPUs (Intel Xeon).", "r²SCAN single point, 8 runs (11 atoms, 80 k-points, spin-polarised, light settings): 15 to 89 s each on 16 vCPUs (Intel Xeon), summing to 5.0 min.", "r²SCAN relaxation, 6 runs (11 atoms): from 24 s (200 k-points, 3 steps) to 4.9 min (200 k-points, spin-polarised, 4 steps) on 16 vCPUs (Intel Xeon), summing to 8.2 min.", "r²SCAN single point with band energies (11 atoms, 200 k-points, bands at 172 k-points, spin-polarised): 4.9 min on 16 vCPUs (Intel Xeon).", "r²SCAN single point with density of states (11 atoms, 48 k-points, 384-point k-mesh for the density of states, spin-polarised): 2.5 min on 16 vCPUs (Intel Xeon).", "r²SCAN+SOC single point with density of states (11 atoms, 48 k-points, 384-point k-mesh for the density of states): 5.3 min on 16 vCPUs (Intel Xeon).", "Together these used 7.0 vCPU-hours."]}}